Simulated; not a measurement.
{"formula": "GeSb2Se4", "space_group": "R-3m", "property": "electric field gradients and quadrupole couplings", "method": {"name": "r²SCAN+rVV10", "program": "dft", "known_error": "In our tests on 74 crystals, 83 quadrupole couplings of various elements lay typically 10% from the measured ones, and within 25% four times in five, though small ones can be far off."}, "notes": ["The gradients are for atoms at rest. Vzz is the tensor's principal value of largest size. A coupling is the size of eQVzz/h, for the isotope's tabulated quadrupole moment Q (Stone, IAEA, INDC(NDS)-0833, 2021). A site's number counts its element's sites in the structure's order.", "Spin–orbit coupling is left out, which can move the gradients at and beside Sb. In our tests it moved some heavy elements' by next to nothing, and Bi's in Bi₂Se₃ by over half.", "The remaining notes are on the crystal's structure and ground state.", "The ground state's two gaps alone don't show whether spin–orbit coupling has inverted the bands."], "caution": "The crystal's structure or ground state is in some doubt; see the notes after the results.", "values": {"sites": {"Ge": {"Vzz_1e21_V_per_m2": 0.25, "asymmetry": 0.0, "isotope": "73Ge", "quadrupole_coupling_size_MHz": 1.18, "highest_NQR_line_MHz": 0.196}, "Sb": {"Vzz_1e21_V_per_m2": -1.41, "asymmetry": 0.0, "Vzz_axis": "along c", "isotope": "121Sb", "quadrupole_coupling_size_MHz": 18.5, "highest_NQR_line_MHz": 5.56}, "Se1": {"Vzz_1e21_V_per_m2": -3.45, "asymmetry": 0.0}, "Se2": {"Vzz_1e21_V_per_m2": 4.99, "asymmetry": 0.0}}}, "structure": {"cell": {"a": 4.009, "c": 38.682}, "sites": [["Ge", "3a", 0, 0, 0], ["Sb", "6c", 0, 0, 0.4236], ["Se", "6c", 0, 0, 0.1302], ["Se", "6c", 0, 0, 0.2923]], "relaxed_in": "r²SCAN+rVV10", "starting_structure": "a calculated one from the Open Quantum Materials Database"}, "ground_state": {"method": "r²SCAN+rVV10", "program": "dft", "energy_above_hull_meV_per_atom": 30, "magnetic_order": "none"}, "notes_on_the_results": {"notes": ["By Löwdin's projections, Sb's p orbital along the axis of Vzz holds 0.83 electrons, and the two across it 0.83 each on average. These counts move charge from anions to cations, so they compare only between sites with like neighbours, and to about 0.03 electron. In our tests an imbalance of under 0.2 electron followed the gradient poorly.", "The remaining notes are on the crystal's structure and ground state.", "In r²SCAN+rVV10, a gap as narrow as this crystal's is often half the real one, or less."]}, "run_times": {"this_property": ["r²SCAN+rVV10 single point with electric field gradients (7 atoms, 256 k-points): 12 s on 4 vCPUs (AMD EPYC).", "r²SCAN+rVV10 single point (7 atoms, 256 k-points): 15 s on 4 vCPUs (AMD EPYC).", "Together these used 1.8 vCPU-minutes."]}}